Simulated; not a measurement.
{"material": "amorphous Y₀.₉Nb₀.₁O₁.₆ on monolayer WSe₂", "family": "amorphous insulators on monolayer channels", "design": {"channel": "WSe2", "host": "Y", "guest": "Nb", "share": 0.1, "nitrogen": 0}, "what": "one periodic stack of amorphous Y₀.₉Nb₀.₁O₁.₆ and monolayer WSe₂, with two interfaces", "formula": "Nb4W12Y40H8O74Se24", "method": "A stack is periodic, with one perfect trigonal prismatic sheet of 12 formula units between the two faces of a film of the insulator. The film was melted and quenched alone by the learned potential PET-MAD, with every mass set to 25 u, and four hydrogens on each face, which extra anions balance (two H₂O in an oxide). Restraints kept it within 21 Å, the anions apart, and each hydrogen on an anion near its face. That potential, with D3's dispersion, laid the sheet on the film and set the stack's height. Then r²SCAN+rVV10 relaxed its atoms for up to about eight steps at Γ, and r²SCAN at one other k-point lined up the sheet and the film's middle by the potentials at their atoms. The insulator's edges are medians over 6 cells of the glass alone, which PET-MAD quenched and r²SCAN relaxed. They are from PBE0 with 1/ε∞ of exact exchange, in one snapshot of PET-MAD's zero-point and 300 K vibrations. The sheet is cut from the 2H crystal, as r²SCAN+rVV10 relaxes that. Its edges are the free sheet's in HSE06, each moved as spin–orbit coupling moves r²SCAN's. The code is our DFT code, but for the crystal, the spin–orbit shifts and the glass's ε∞, which are VASP's.", "check_against_measurements": {"summary": "This method failed its check, against 20 barriers for holes by photoemission on MoS₂ and WS₂ of one or more layers. A change of insulator was 1.31 eV off (root mean square), where 0.5 was allowed and predicting no change gives 1.28. The values were 1.0 eV off, and the worst, one each of TiO₂ and ZnO, 2.5 eV. Three changes of channel on silica were 0.95 eV off, against 0.57. Six conduction edges by internal photoemission were from 0.4 eV too low to 1.4 eV too high. These figures are from before hydrogen was tethered to the anions in the melt. The channel's gap, which the barrier for electrons subtracts, is unchecked, as are the density, the permittivity and the bonds.", "properties": {}}, "caveats": ["The barriers rest on the dipoles of the film's faces, which the potential and the assumed amount of hydrogen set, and the standard errors leave that out. The potential feels no long-range field, and nothing keeps a film unpolarised. So a stack's barriers are for the film's middle, between faces whose own can differ by 2 eV. An insulator that is grown on a sheet may meet it quite differently, and its screening of the sheet's gap isn't included.", "A stack has a gap if r²SCAN gives it over 0.3 eV at its one k-point. The others are averaged in, and the mean is unsound if they are the majority.", "By our own rule, a cell is partly crystallised if its cations' strongest Bragg peak is over half a perfect crystal's. Glassy ones have 0.15 to 0.4 of it, and some lie between.", "The hybrid's gaps of these glasses can miss those of real films by about 2 eV either way. Silica's is 9.9 eV against a measured 8.9 (Afanas'ev and Stesmans, 2000).", "The quick quench leaves defects in some films, such as molecules of water, or silicon with under four anions."], "this_stack": {"electron_barrier_ev": 2.735, "hole_barrier_ev": 1.199, "r2scan_gap_at_one_k_point_ev": 1.818}, "mean_of_all_stacks": {"electron_barrier_ev": 2.531, "hole_barrier_ev": 1.403, "percent_with_a_gap": 100.0}, "partly_crystallised": false, "strongest_bragg_peak_of_the_cations": 0.457, "closest_pair_across_without_hydrogen": {"atoms": "Se–O", "angstrom": 3.01}, "hydrogens_on_no_anion": 0, "oxygens_with_two_or_more_hydrogens": 1, "quench_ps": 14.4, "structure_from_learned_potential": {"lattice_angstrom": [[11.424, 0.0, 0.0], [-5.712, 9.894, 0.0], [0.0, 0.0, 23.806]], "sites_fractional": [["W", 0.1667, 0.6607, 0.0794], ["Se", 0.8338, 0.3267, 0.01], ["Se", 0.8321, 0.3253, 0.1494], ["W", 0.3325, 0.9916, 0.0787], ["Se", 0.9993, 0.6587, 0.0094], ["Se", 0.0004, 0.6603, 0.1493], ["W", 0.1673, 0.1589, 0.0795], ["Se", 0.8338, 0.8252, 0.0085], ["Se", 0.8348, 0.8258, 0.1493], ["W", 0.3324, 0.4917, 0.0792], ["Se", 0.0014, 0.1604, 0.0107], ["Se", 0.0002, 0.1587, 0.1494], ["W", 0.499, 0.8263, 0.0785], ["Se", 0.1648, 0.4925, 0.0098], ["Se", 0.1669, 0.4935, 0.1493], ["W", 0.5001, 0.3264, 0.0793], ["Se", 0.1662, 0.9924, 0.0088], ["Se", 0.1668, 0.992, 0.149], ["W", 0.6694, 0.6596, 0.0794], ["Se", 0.3336, 0.3256, 0.0095], ["Se", 0.3331, 0.3267, 0.1488], ["W", 0.8347, 0.9912, 0.0791], ["Se", 0.501, 0.6575, 0.0111], ["Se", 0.5006, 0.6606, 0.1483], ["W", 0.6663, 0.1591, 0.0789], ["Se", 0.3321, 0.8252, 0.0083], ["Se", 0.3341, 0.8267, 0.1488], ["W", 0.8331, 0.4932, 0.0798], ["Se", 0.4991, 0.159, 0.0095], ["Se", 0.4988, 0.1582, 0.1484], ["W", 1.0, 0.8256, 0.0789], ["Se", 0.6671, 0.4922, 0.0093], ["Se", 0.6658, 0.4924, 0.1499], ["W", 0.9993, 0.3256, 0.08], ["Se", 0.6684, 0.9925, 0.0092], ["Se", 0.6669, 0.9908, 0.1475], ["Y", 0.9916, 0.9932, 0.4598], ["O", 0.1283, 0.8919, 0.4995], ["O", 0.5786, 0.7428, 0.3933], ["Y", 0.176, 0.2685, 0.5367], ["Y", 0.4957, 0.5614, 0.6739], ["O", 0.3907, 0.8381, 0.7141], ["Nb", 0.5915, 0.9065, 0.441], ["O", 0.9144, 0.7944, 0.4186], ["Y", 0.379, 0.706, 0.7804], ["Y", 0.4355, 0.0772, 0.8438], ["Y", 0.5018, 0.3031, 0.5988], ["Y", 0.0076, 0.4207, 0.5037], ["O", 0.3558, 0.4585, 0.4924], ["O", 0.4125, 0.9519, 0.2956], ["O", 0.5874, 0.9064, 0.5466], ["O", 0.6042, 0.1489, 0.7809], ["Y", 0.1072, 0.9301, 0.5907], ["O", 0.3519, 0.2589, 0.276], ["Y", 0.066, 0.7091, 0.4407], ["O", 0.6593, 0.4571, 0.4689], ["O", 0.7667, 0.8528, 0.2829], ["O", 0.6324, 0.2643, 0.8862], ["O", 0.4679, 0.3472, 0.6883], ["O", 0.8701, 0.0556, 0.8863], ["Y", 0.2405, 0.9068, 0.712], ["O", 0.3581, 0.109, 0.7503], ["O", 0.9879, 0.4316, 0.675], ["Y", 0.6836, 0.6936, 0.7985], ["O", 0.468, 0.5731, 0.7661], ["Y", 0.0431, 0.3255, 0.7417], ["O", 0.0266, 0.6816, 0.3487], ["O", 0.0929, 0.9874, 0.683], ["Y", 0.8884, 0.9901, 0.6876], ["O", 0.9226, 0.5538, 0.502], ["O", 0.3245, 0.6629, 0.8719], ["O", 0.266, 0.4356, 0.6795], ["Y", 0.4389, 0.3403, 0.454], ["O", 0.7382, 0.3803, 0.7241], ["Y", 0.3275, 0.5633, 0.4143], ["O", 0.0457, 0.7226, 0.733], ["O", 0.4139, 0.1712, 0.392], ["O", 0.5484, 0.5169, 0.5895], ["O", 0.9103, 0.3178, 0.8188], ["O", 0.5539, 0.057, 0.4511], ["O", 0.1773, 0.5287, 0.7793], ["O", 0.1776, 0.3328, 0.8841], ["Y", 0.542, 0.7885, 0.3091], ["Y", 0.2262, 0.1615, 0.3519], ["Y", 0.7731, 0.4052, 0.8192], ["O", 0.9737, 0.8708, 0.8299], ["O", 0.4832, 0.2108, 0.5156], ["Y", 0.8449, 0.6057, 0.6889], ["Y", 0.7792, 0.5984, 0.5495], ["Y", 0.9353, 0.8229, 0.3284], ["Y", 0.1132, 0.4947, 0.8632], ["O", 0.1999, 0.3613, 0.3564], ["O", 0.1924, 0.2589, 0.7787], ["O", 0.5348, 0.9751, 0.878], ["Y", 0.6907, 0.6412, 0.4192], ["Y", 0.5245, 0.7776, 0.8984], ["O", 0.2836, 0.9036, 0.6211], ["O", 0.72, 0.7072, 0.7034], ["Y", 0.9848, 0.2544, 0.3789], ["O", 0.6488, 0.3301, 0.3045], ["Y", 0.8006, 0.0526, 0.5508], ["O", 0.0273, 0.1925, 0.6703], ["O", 0.5542, 0.167, 0.6576], ["O", 0.4862, 0.4713, 0.3833], ["O", 0.6966, 0.7136, 0.5065], ["O", 0.0071, 0.0622, 0.3673], ["O", 0.9915, 0.3883, 0.3069], ["O", 0.1483, 0.4405, 0.566], ["O", 0.7555, 0.6087, 0.3307], ["O", 0.5432, 0.3498, 0.7993], ["O", 0.4421, 0.5795, 0.2744], ["O", 0.2734, 0.1955, 0.597], ["Y", 0.4934, 0.9174, 0.63], ["Y", 0.5017, 0.6655, 0.5402], ["Y", 0.5678, 0.1353, 0.3506], ["O", 0.1828, 0.6951, 0.26], ["O", 0.8235, 0.6106, 0.7901], ["O", 0.7349, 0.4331, 0.6108], ["Nb", 0.2355, 0.8198, 0.3191], ["Y", 0.1954, 0.5517, 0.641], ["O", 0.9886, 0.0342, 0.5537], ["Y", 0.3354, 0.0238, 0.4653], ["Y", 0.392, 0.4041, 0.8298], ["O", 0.1588, 0.9432, 0.3106], ["O", 0.8989, 0.0722, 0.7711], ["Y", 0.8559, 0.462, 0.3335], ["Y", 0.2113, 0.517, 0.2854], ["O", 0.2892, 0.1586, 0.8723], ["Y", 0.5445, 0.4604, 0.2992], ["O", 0.43, 0.7496, 0.469], ["O", 0.8007, 0.3041, 0.4014], ["O", 0.4298, 0.6919, 0.6252], ["O", 0.9279, 0.7336, 0.6124], ["Nb", 0.5411, 0.2479, 0.7302], ["Y", 0.0585, 0.0978, 0.8361], ["Nb", 0.0274, 0.7444, 0.8121], ["O", 0.2193, 0.862, 0.8148], ["O", 0.7747, 0.9789, 0.4604], ["O", 0.2635, 0.8617, 0.402], ["Y", 0.7895, 0.2852, 0.6423], ["O", 0.0117, 0.2355, 0.4729], ["O", 0.2188, 0.1567, 0.4578], ["O", 0.5522, 0.5977, 0.8731], ["O", 0.8063, 0.2508, 0.5486], ["O", 0.6159, 0.841, 0.8128], ["O", 0.9908, 0.5955, 0.8604], ["O", 0.1272, 0.5399, 0.4351], ["O", 0.6184, 0.972, 0.365], ["Y", 0.2284, 0.2153, 0.688], ["Y", 0.73, 0.0707, 0.8225], ["Y", 0.6894, 0.2805, 0.4812], ["O", 0.7377, 0.0424, 0.6437], ["O", 0.3219, 0.6875, 0.3421], ["O", 0.6551, 0.0986, 0.2613], ["H", 0.8066, 0.9418, 0.2665], ["H", 0.6844, 0.182, 0.2409], ["H", 0.5559, 0.0424, 0.2556], ["H", 0.362, 0.1944, 0.2536], ["H", 0.658, 0.2448, 0.9219], ["H", 0.1893, 0.3273, 0.924], ["H", 0.287, 0.1646, 0.9128], ["H", 0.8764, 0.08, 0.9252]]}, "structure_after_r2scan": {"lattice_angstrom": [[11.424, 0.0, 0.0], [-5.712, 9.894, 0.0], [0.0, 0.0, 23.806]], "sites_fractional": [["W", 0.1716, 0.6611, 0.082], ["Se", 0.8386, 0.3261, 0.0111], ["Se", 0.8363, 0.3251, 0.152], ["W", 0.3379, 0.9917, 0.0814], ["Se", 0.0048, 0.6593, 0.0112], ["Se", 0.0044, 0.6593, 0.1523], ["W", 0.1727, 0.1596, 0.0819], ["Se", 0.8391, 0.826, 0.0105], ["Se", 0.8385, 0.825, 0.152], ["W", 0.3378, 0.4924, 0.081], ["Se", 0.0058, 0.1596, 0.0127], ["Se", 0.0049, 0.1582, 0.1524], ["W", 0.5039, 0.826, 0.0808], ["Se", 0.1692, 0.4929, 0.0119], ["Se", 0.1719, 0.4933, 0.1514], ["W", 0.5049, 0.3269, 0.081], ["Se", 0.1713, 0.9924, 0.0113], ["Se", 0.1717, 0.9921, 0.1521], ["W", 0.6734, 0.6598, 0.081], ["Se", 0.3383, 0.3257, 0.0109], ["Se", 0.3388, 0.3279, 0.1514], ["W", 0.8384, 0.9908, 0.0817], ["Se", 0.5053, 0.6579, 0.0119], ["Se", 0.5056, 0.66, 0.1508], ["W", 0.671, 0.1589, 0.081], ["Se", 0.3366, 0.8256, 0.0105], ["Se", 0.339, 0.8265, 0.1521], ["W", 0.8382, 0.4926, 0.0814], ["Se", 0.5032, 0.1585, 0.0113], ["Se", 0.5043, 0.1596, 0.151], ["W", 0.0045, 0.8254, 0.0814], ["Se", 0.6723, 0.4927, 0.0105], ["Se", 0.6713, 0.4929, 0.1518], ["W", 0.0032, 0.3251, 0.0822], ["Se", 0.6729, 0.9924, 0.0109], ["Se", 0.6708, 0.9908, 0.1509], ["Y", 0.9891, 0.9949, 0.4589], ["O", 0.1235, 0.8923, 0.4977], ["O", 0.5617, 0.7374, 0.3954], ["Y", 0.1768, 0.2673, 0.537], ["Y", 0.4982, 0.5599, 0.673], ["O", 0.3893, 0.8353, 0.7113], ["Nb", 0.5828, 0.8996, 0.4461], ["O", 0.9111, 0.793, 0.4182], ["Y", 0.382, 0.7054, 0.7776], ["Y", 0.4382, 0.0803, 0.8415], ["Y", 0.5002, 0.2991, 0.598], ["Y", 0.0093, 0.4219, 0.5085], ["O", 0.353, 0.4527, 0.4908], ["O", 0.4166, 0.9419, 0.2977], ["O", 0.5857, 0.907, 0.5417], ["O", 0.6093, 0.1504, 0.7799], ["Y", 0.1048, 0.9278, 0.5893], ["O", 0.3519, 0.2607, 0.2754], ["Y", 0.0566, 0.7122, 0.4393], ["O", 0.6632, 0.46, 0.4647], ["O", 0.7602, 0.8615, 0.2909], ["O", 0.6333, 0.264, 0.8876], ["O", 0.4693, 0.3463, 0.6879], ["O", 0.8724, 0.0567, 0.8852], ["Y", 0.2398, 0.9042, 0.7102], ["O", 0.3603, 0.1061, 0.7485], ["O", 0.9895, 0.4298, 0.6717], ["Y", 0.6847, 0.6921, 0.7975], ["O", 0.4699, 0.5703, 0.7654], ["Y", 0.044, 0.3238, 0.7387], ["O", 0.0229, 0.6819, 0.3473], ["O", 0.0936, 0.9854, 0.6819], ["Y", 0.8898, 0.9881, 0.6836], ["O", 0.9257, 0.556, 0.5013], ["O", 0.3255, 0.6632, 0.8689], ["O", 0.2681, 0.4345, 0.6789], ["Y", 0.4407, 0.3405, 0.4525], ["O", 0.7385, 0.38, 0.7225], ["Y", 0.3268, 0.5571, 0.4125], ["O", 0.0449, 0.7199, 0.7311], ["O", 0.4131, 0.1715, 0.3913], ["O", 0.5438, 0.511, 0.5882], ["O", 0.9124, 0.3168, 0.8165], ["O", 0.549, 0.0548, 0.4533], ["O", 0.1788, 0.5294, 0.775], ["O", 0.1797, 0.3346, 0.8826], ["Y", 0.5295, 0.7974, 0.3119], ["Y", 0.2229, 0.1657, 0.3517], ["Y", 0.773, 0.4021, 0.8184], ["O", 0.9742, 0.8692, 0.8281], ["O", 0.4839, 0.214, 0.5141], ["Y", 0.8447, 0.6045, 0.6875], ["Y", 0.7746, 0.5962, 0.5478], ["Y", 0.9331, 0.827, 0.328], ["Y", 0.1145, 0.494, 0.8586], ["O", 0.2012, 0.361, 0.3531], ["O", 0.1927, 0.2582, 0.777], ["O", 0.54, 0.979, 0.8778], ["Y", 0.6854, 0.6451, 0.4175], ["Y", 0.5242, 0.7778, 0.8963], ["O", 0.2838, 0.9026, 0.6188], ["O", 0.7196, 0.7045, 0.7028], ["Y", 0.9934, 0.2794, 0.3832], ["O", 0.6438, 0.3304, 0.2983], ["Y", 0.8043, 0.0563, 0.5476], ["O", 0.0302, 0.1913, 0.6678], ["O", 0.5542, 0.1647, 0.6562], ["O", 0.4815, 0.4732, 0.3824], ["O", 0.684, 0.7051, 0.5053], ["O", 0.0065, 0.0618, 0.3682], ["O", 0.9887, 0.3946, 0.3076], ["O", 0.1648, 0.454, 0.5652], ["O", 0.751, 0.6102, 0.3292], ["O", 0.5418, 0.3433, 0.7998], ["O", 0.437, 0.5858, 0.2736], ["O", 0.2731, 0.1919, 0.5962], ["Y", 0.4946, 0.9181, 0.6279], ["Y", 0.4894, 0.6542, 0.5398], ["Y", 0.5698, 0.1338, 0.3537], ["O", 0.1832, 0.6987, 0.2582], ["O", 0.8233, 0.6081, 0.789], ["O", 0.7338, 0.4322, 0.609], ["Nb", 0.232, 0.8203, 0.3187], ["Y", 0.2016, 0.5562, 0.6425], ["O", 0.986, 0.0295, 0.5547], ["Y", 0.3325, 0.0245, 0.4647], ["Y", 0.392, 0.4026, 0.8284], ["O", 0.1589, 0.944, 0.3095], ["O", 0.8989, 0.0691, 0.7682], ["Y", 0.8484, 0.463, 0.3323], ["Y", 0.2067, 0.5194, 0.2855], ["O", 0.2885, 0.1566, 0.87], ["Y", 0.5394, 0.465, 0.2982], ["O", 0.4137, 0.74, 0.4711], ["O", 0.7827, 0.2956, 0.397], ["O", 0.4345, 0.693, 0.6255], ["O", 0.9229, 0.7329, 0.6106], ["Nb", 0.5425, 0.2475, 0.7289], ["Y", 0.0574, 0.0953, 0.8333], ["Nb", 0.0273, 0.7422, 0.8104], ["O", 0.2193, 0.8597, 0.8123], ["O", 0.7689, 0.9677, 0.4606], ["O", 0.2563, 0.8599, 0.4019], ["Y", 0.7881, 0.2835, 0.6409], ["O", 0.9991, 0.226, 0.48], ["O", 0.2178, 0.1596, 0.4576], ["O", 0.5523, 0.5983, 0.8726], ["O", 0.8065, 0.254, 0.5477], ["O", 0.6133, 0.8385, 0.8114], ["O", 0.9922, 0.5939, 0.859], ["O", 0.1026, 0.4926, 0.4283], ["O", 0.6181, 0.9725, 0.3695], ["Y", 0.2294, 0.213, 0.6871], ["Y", 0.7313, 0.0684, 0.82], ["Y", 0.6889, 0.2813, 0.4801], ["O", 0.7385, 0.0428, 0.6403], ["O", 0.3095, 0.6837, 0.3445], ["O", 0.6587, 0.1281, 0.2591], ["H", 0.8016, 0.9589, 0.2935], ["H", 0.6646, 0.2182, 0.2581], ["H", 0.5633, 0.0629, 0.2524], ["H", 0.3688, 0.1953, 0.2572], ["H", 0.6611, 0.2225, 0.9158], ["H", 0.1936, 0.3327, 0.9225], ["H", 0.2871, 0.165, 0.9103], ["H", 0.8849, 0.0976, 0.9217]]}, "definitions": "The barrier for holes is the channel's valence edge less the insulator's, and that for electrons is the insulator's conduction edge less the channel's. By our own rule, the glass's valence edge passes over one filled level for every 20 anions, which in oxides usually puts it 0.2 to 0.7 eV under the highest, and with nitrogen can put it further. Its conduction edge passes over up to as many empty levels that are spread over fewer than ten atoms.", "run_times": ["r²SCAN and HSE06 on the channel in our DFT code, 2 runs (3 to 12 atoms): 24 to 45 s each on 16 vCPUs (AMD EPYC, Intel Xeon).", "melt, quench and vibrations of the glass with PET-MAD, 6 runs (99 atoms): 1,892 to 1,961 s each on 4 vCPUs (AMD EPYC).", "r²SCAN relaxation of the glass in our DFT code, 6 runs (99 atoms): 139 to 394 s each on 16 vCPUs (AMD EPYC).", "levels of the glass in our DFT code, once with HSE06 and twice with dielectric-dependent PBE0, 6 runs (99 atoms): 186 to 513 s each on 16 vCPUs (AMD EPYC).", "melt and quench of the film with PET-MAD, 16 runs (126 atoms): 1,921 to 4,593 s each on 4 vCPUs (AMD EPYC).", "relaxation of the sheet on the film with PET-MAD and D3, 16 runs (162 atoms): 393 to 769 s each on 4 vCPUs (AMD EPYC, Intel Xeon).", "r²SCAN+rVV10 relaxation of the stack in our DFT code, 15 runs (162 atoms): 89 to 144 s each on 16 vCPUs (AMD EPYC, Intel Xeon).", "r²SCAN+rVV10 relaxation of the stack in our DFT code, with no result as it stopped with an error, 2 runs: 157 to 203 s each on 16 vCPUs (AMD EPYC)."]}